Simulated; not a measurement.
{"formula": "Cs5GeAs3", "space_group": "Pnma", "property": "lattice thermal conductivity", "of": {"temperature_K": 300}, "method": {"name": "the phonons' Boltzmann equation with three-phonon, four-phonon and isotope scattering, and wave-like tunnelling between branches, on forces from r²SCAN+rVV10", "program": "The DFT code, phono3py 4.13 and FourPhonon 1.3, with our own scripts for the force constants", "known_error": "In our test of r²SCAN near 300 K on 7 crystals with such strongly damped phonons, it was typically a factor of 1.4 from the measured value, and mostly too low."}, "notes": ["The conductivity is a mean over directions, for the perfect lattice as it is at 0 K, whether or not that survives to this temperature.", "The force constants were fitted to the forces in 40 randomly displaced supercells, with Born charges found by perturbation theory with r²SCAN.", "The strongest bonds set the cubic forces' share, which says little of a loosely held atom.", "The carriers' medians are weighted by the heat that each mode carries, and that of the free path needn't be the product of the other two. These medians follow whichever modes still carry the heat, so more scattering can raise them.", "Branches are counted from the lowest at each wavevector.", "The phonons' mesh has 135 wavevectors, and a listed mode's share of the heat is that of all its equivalent wavevectors together. The modes nearest Γ also stand for the longer waves that the mesh misses, so their shares, and those of the lowest frequencies, depend on the mesh.", "Tunnelling between branches is in the conductivity, and is left out of the shares of the heat and of the medians.", "An element's sites are numbered in the order in which the structure lists them.", "Wavevectors q are in the reciprocal axes of the conventional cell."], "caution": "Some of these results are doubtful; see the notes after them.", "structure": {"cell": {"a": 14.494, "b": 6.025, "c": 15.837}, "sites": [["Cs", "4c", 0.0504, 0.25, 0.1587], ["Cs", "4c", 0.0644, 0.25, 0.4536], ["Cs", "4c", 0.1233, 0.25, 0.6876], ["Cs", "4c", 0.2786, 0.25, 0.2971], ["Cs", "4c", 0.3554, 0.25, 0.5503], ["Ge", "4c", 0.2614, 0.25, 0.9332], ["As", "4c", 0.0999, 0.25, 0.9135], ["As", "4c", 0.3098, 0.25, 0.0752], ["As", "4c", 0.369, 0.25, 0.8198]], "relaxed_in": "r²SCAN+rVV10", "starting_structure": "a measured one from the Crystallography Open Database"}, "values": {"conductivity_W_per_m_K": 0.31, "conductivity_by_axis_W_per_m_K": {"a": 0.29, "b": 0.36, "c": 0.26}, "isotopically_pure_conductivity_W_per_m_K": 0.31, "conductivity_in_100_nm_grains_W_per_m_K": 0.28, "conductivity_by_axis_within_one_100_nm_grain_W_per_m_K": {"a": 0.27, "b": 0.34, "c": 0.24}, "frequency_below_which_heat_is_carried_in_100_nm_grains_cm-1": {"50%": 20, "90%": 76}, "percent_of_heat_by_the_lowest_three_branches_in_100_nm_grains": 44, "lattice_thermal_diffusivity_mm2_per_s": 0.29, "isochoric_heat_capacity_MJ_per_m3_K": 1.05, "heat_carriers": {"median_free_path_nm": 9.5, "median_speed_km_per_s": 1.2, "median_lifetime_ps": 7.1, "percent_of_heat_capacity_that_carries_half_the_heat": 0.63}, "frequency_below_which_heat_is_carried_cm-1": {"50%": 18, "90%": 71}, "percent_of_heat_by_frequency_cm-1": {"0 to 10": 15, "10 to 20": 39, "20 to 30": 18, "30 to 40": 6, "40 to 50": 6, "50 to 60": 4, "60 to 70": 3, "70 to 80": 2, "80 to 90": 2, "90 to 100": 2, "over 100": 4}, "percent_of_heat_by_branch": {"1": 22, "2": 19, "3": 7, "4": 12, "5": 7, "6": 2, "7 to 108": 32}, "modes_that_carry_the_most_heat": [{"branch": 4, "at": "q = (1/5, 1/9, 0)", "equivalent_wavevectors": 4, "frequency_cm-1": 20, "speed_km_per_s": 2.3, "lifetime_ps": 11, "percent_of_heat": 4.3}, {"branch": 4, "at": "q = (0, 0, 1/3)", "equivalent_wavevectors": 2, "frequency_cm-1": 16, "speed_km_per_s": 2.2, "lifetime_ps": 12, "percent_of_heat": 3.5}, {"branch": 5, "at": "q = (1/5, 0, 1/3)", "equivalent_wavevectors": 4, "frequency_cm-1": 18, "speed_km_per_s": 1.8, "lifetime_ps": 9.9, "percent_of_heat": 3.0}, {"branch": 3, "at": "q = (1/5, 0, 0)", "equivalent_wavevectors": 2, "frequency_cm-1": 12, "speed_km_per_s": 2.3, "lifetime_ps": 17, "percent_of_heat": 2.8}, {"branch": 2, "at": "q = (1/5, 0, 1/3)", "equivalent_wavevectors": 4, "frequency_cm-1": 13, "speed_km_per_s": 1.6, "lifetime_ps": 12, "percent_of_heat": 2.7}, {"branch": 1, "at": "q = (1/5, 0, 0)", "equivalent_wavevectors": 2, "frequency_cm-1": 5, "speed_km_per_s": 1.1, "lifetime_ps": 64, "percent_of_heat": 2.5}, {"branch": 1, "at": "q = (1/5, 0, 1/3)", "equivalent_wavevectors": 4, "frequency_cm-1": 11, "speed_km_per_s": 1.3, "lifetime_ps": 16, "percent_of_heat": 2.4}, {"branch": 2, "at": "q = (1/5, 1/9, 1/3)", "equivalent_wavevectors": 8, "frequency_cm-1": 15, "speed_km_per_s": 1.3, "lifetime_ps": 9.4, "percent_of_heat": 2.3}], "heat_capacity_weighted_anharmonic_linewidth_percent_of_frequency": 5.1, "cubic_forces_at_classical_thermal_displacements_percent_of_harmonic": 25, "four_phonon_percent_of_heat_carrying_phonons_scattering": 13, "tunnelling_percent_of_conductivity": 42}, "ground_state": {"method": "r²SCAN+rVV10", "program": "dft", "energy_above_hull_meV_per_atom": 0, "magnetic_order": "none"}, "notes_on_the_results": {"notes": ["The conductivity would be 9% higher without four-phonon scattering, and unchanged in the relaxation-time approximation.", "Our own correction for the longest sound waves, which phono3py's mesh samples poorly, gives 10% of the conductivity.", "The grains' walls are taken to scatter every phonon. The conductivity in grains includes 0.13 W/(m K) of tunnelling, which was calculated again with the walls' scattering added to the modes' widths. The values by axis within one grain include tunnelling.", "Tunnelling isn't calculated again for the mean values without four-phonon scattering and with one isotope of each element, but is held at 0.13 W/(m K).", "By the fitted force constants, the lowest optical mode at Γ is 16 cm⁻¹, moving the atoms mostly along c, with 64% of its kinetic energy on Cs (19% on Cs4 and 19% on Cs2) and 28% on As (16% on As3); and the lowest mode of the waves that double the cell, at q = (0, 0, 1/2), is 11 cm⁻¹, moving the atoms mostly along a, with 70% of its kinetic energy on Cs (16% on Cs2 and 14% on Cs4) and 23% on As. Under 40 cm⁻¹ the fit can be off by tens of cm⁻¹, and can hide a weak instability. A mode can be low because its atoms are heavy, so these shares needn't show which atom is held most loosely.", "At 300 K its phonons are strongly damped. Heat then also shifts their frequencies, which is left out, and can change the value by a third or more.", "A separate calculation of its harmonic spectrum, by frozen waves, found no imaginary mode at its own wavevectors.", "The remaining notes are on the crystal's structure and ground state.", "At its size, the gap in r²SCAN+rVV10 is typically 20 to 40% too narrow, by our tests, and can be under half the real one."]}, "run_times": {"this_property": ["Drawing of randomly displaced supercells: 2 s on 4 vCPUs (AMD EPYC).", "r²SCAN+rVV10 single point, 44 runs: from 13 s (108 atoms, 1 k-point) to 2.0 min (180 atoms, 4 k-points) on 16 vCPUs (AMD EPYC), summing to 32 min.", "r²SCAN DFPT permittivity and Born charges with their ground state (36 atoms, 20 k-points, further k-points of its own for the field's response): 2.3 min on 16 vCPUs (AMD EPYC).", "phono3py and FourPhonon, phonon Boltzmann transport with three-phonon scattering and randomly sampled four-phonon processes, after a fit of force constants to given forces (36 atoms, 135 three-phonon q-points): 6.9 min on 16 vCPUs (AMD EPYC).", "Together these used 11 vCPU-hours."]}}